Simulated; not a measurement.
{"step": "cyclo[C(CH2CH3)CH2CH2CH2CH]* → cyclo[C(CH2CH3)CH2CH2CHCH]* + H*", "face": "Ru(10-11)", "about": "Part of a network of reactions for the thermal atomic layer deposition of Ru on itself. The slab was cut from the crystal at rev-vdW-DF2's lattice (a = 2.711, c = 4.276 Å), and is 6.5 Å thick, with its lowest 50% of atoms held. In rev-vdW-DF2 its surface energy is 10% above that of the lowest face that was tried, (0001). In rev-vdW-DF2's tests of this slab with Cl, CO and an adatom, a finer k-mesh than the energies' moved an energy of adsorption by up to 0.02 eV (1.0%), a wider cell (where the site was the same) by 0.008 eV (0.4%), and more held layers by 0.09 eV (4.8%), where the percentages are of those energies' mean size.", "method": "Plane-wave PAW DFT in our DFT code. rev-vdW-DF2 made the structures and vibrations, from starts that learned potentials proposed, and r²SCAN+rVV10, optB88-vdW and RPBE are single points on those structures. optB88-vdW is close kin to rev-vdW-DF2, so their agreement shows little, and RPBE has no dispersion, so it binds large fragments too weakly. A star marks what is adsorbed. Each fragment is alone in its cell on a clean face, where a film that grows is crowded and rough. Energies are electronic, with no zero-point energy unless they say so. The slab is Ru56, with its lowest 28 atoms held, in a cell of 0.93 nm² by 25 Å, with a dipole correction. Its k-mesh is 2×2 shifted for structures and 3×3 for energies, which are extrapolated from a Gaussian smearing of 0.2 eV. Each energy had a search for lower electronic states. rev-vdW-DF2's also tested for a magnet, and the other methods have spin only where it found one. Wavenumbers are with the slab held still, so by the reduced mass the stretch of a bond to one of its atoms is too low, by up to about half where that atom is much the lighter. Reactants and products are each at their lowest found, and apart, from runs that aren't among those timed here. Free molecules and solids were relaxed in rev-vdW-DF2 too, in cells and meshes of their own, and each method has one cutoff for them and the slab. Atoms count as bonded within 1.22 times the sum of their covalent radii plus 0.1 Å, and hollows of different stacking aren't told apart.", "search": "The learned potential PET-MAD began 18 scans and 40 guesses with the bonds half made, and refined the lowest, which it also tried at 24 other places. Another learned potential climbed from 32 copies of the lowest tops. DFT tried 4 of the lowest paths, and a lower one may exist. Moves between sites and conformers are taken to be faster than the step. One calculator jumped between all these structures, which is the likely cause of any warning on its trajectory's energy.", "known_errors": ["Against 15 barriers of small molecules on Ru, Rh, Ir and NiAl, derived from measurements (three are those of functionals that match molecular beams, one of them RPBE), the mean absolute error was 0.41 eV (46% of the mean size) in rev-vdW-DF2, 0.50 (55%) in r²SCAN+rVV10, 0.35 (39%) in optB88-vdW and 0.16 (18%) in RPBE. On average rev-vdW-DF2 put the 7 from the gas 0.56 eV (77%) too low, the 5 splittings on the surface 0.29 eV (31%) too low and the 3 recombinations 0.28 eV (22%) too high. In rev-vdW-DF2, 29 differences between them of over 0.2 eV (0.87 on average) were 58% off, and 86% had the right sign. So rev-vdW-DF2 missed our pass mark (0.2 eV and 25%, with differences under 50% off and 85% right in sign). RPBE met it. Trends between faces are barely tested. No measured case had a halogen, a precursor or a large ligand, or was on Mo or a silicide.", "A random 162 steps were searched again on PET-MAD alone, about three times as hard and from another seed. In rev-vdW-DF2 its top was over 0.1 eV lower (about 14% of a typical barrier) in 24, and that much higher in 11. Only 10 of the lower ones were converged saddles that lead to the products, and those were at most 0.5 eV lower.", "As a test of the program alone, VASP made r²SCAN+rVV10 single points on the same structures for 1099 steps of smaller fragments without spin. Its barriers differed from our DFT code's by a mean 0.004 eV (0.6% of their mean size), and by at most 0.03."], "outcome": "The top is a saddle that was converged on DFT's forces, with a negative curvature along its mode. DFT relaxations from its two sides gave the structures before and after it. Those could stop at 0.05 eV/Å, so either may be a shelf and no true minimum.", "top_above_the_reactants_eV": {"rev-vdW-DF2": 0.22, "r²SCAN+rVV10": 0.19, "optB88-vdW": 0.35, "RPBE": 0.31, "range": "0.16 eV, 60% of their mean size (0.16 eV without RPBE)"}, "top_above_the_free_molecule_eV": {"rev-vdW-DF2": -1.5, "r²SCAN+rVV10": -1.86, "optB88-vdW": -1.35, "RPBE": 0.38, "range": "2.24 eV, 176% of their mean size (0.51 eV without RPBE)", "signs": "differ, but only by RPBE's"}, "reaction_energy_eV": {"rev-vdW-DF2": -0.67, "r²SCAN+rVV10": -0.79, "optB88-vdW": -0.47, "RPBE": -0.47, "range": "0.32 eV, 53% of their mean size (0.32 eV without RPBE)", "signs": "agree"}, "rates": {"about": "By transition-state theory, at kT/h over the highest in free energy of the top and the two sides, with no tunnelling, diffusion or count of equivalent paths. Where two fragments meet, a constant is per site, and is to be multiplied by both coverages. The adsorbate's atoms vibrate harmonically on a rigid slab, with imaginary modes and those under 50 cm⁻¹ raised to that, which understates the entropy of what is loosely bound.", "°C": [200, 300, 400], "forward": {"rev-vdW-DF2_zero_point_change_to_the_top_eV": -0.12, "rev-vdW-DF2_prefactor_over_the_top_at_300_°C_per_s": "6.8e+12", "log10_rate_constant_per_s": {"rev-vdW-DF2": [11.7, 11.9, 12.1], "r²SCAN+rVV10": [11.9, 12.1, 12.3], "optB88-vdW": [10.3, 10.8, 11.1], "RPBE": [10.7, 11.1, 11.4], "range": [1.6, 1.3, 1.2], "range_without_RPBE": [1.6, 1.3, 1.2]}}, "backward": {"rev-vdW-DF2_zero_point_change_to_the_top_eV": 0.06, "rev-vdW-DF2_prefactor_over_the_top_at_300_°C_per_s": "2.1e+13", "log10_rate_constant_per_s": {"rev-vdW-DF2": [3.2, 5.0, 6.2], "r²SCAN+rVV10": [2.2, 4.2, 5.6], "optB88-vdW": [3.9, 5.6, 6.7], "RPBE": [4.2, 5.9, 7.0], "range": [2.0, 1.7, 1.4], "range_without_RPBE": [1.7, 1.4, 1.1]}}, "from_the_gas": {"about": "Of an ideal gas that is trapped at every collision, and then either leaves or takes this step, on 15 sites a nm².", "collisions_per_site_and_s_at_10_Pa": [8200.0, 7500.0, 6900.0], "log10_chance_per_collision": {"rev-vdW-DF2": [0.0, 0.0, 0.0], "r²SCAN+rVV10": [0.0, 0.0, 0.0], "optB88-vdW": [0.0, 0.0, 0.0], "RPBE": [-7.9, -7.4, -7.0], "range": [7.9, 7.4, 7.0], "range_without_RPBE": [0.0, 0.0, 0.0]}}}, "in_rev-vdW-DF2": {"apart": {"cyclo[C(CH2CH3)CH2CH2CH2CH]*": "C to 1 Ru; C to 2 Ru", "cyclo[C(CH2CH3)CH2CH2CHCH]*": "C to 1 Ru (×2); C to 2 Ru (×2); H to 1 Ru", "H*": "H to 3 Ru"}, "along_the_path": {"before": {"eV_against_the_top_on_the_structures_mesh": -0.11, "parting_C11–H12_Å": 1.19, "bonded": "C to 1 Ru (×2); C to 2 Ru; H to 1 Ru (×2)"}, "top": {"eV_against_the_top_on_the_structures_mesh": 0.0, "parting_C11–H12_Å": 1.48, "bonded": "C to 1 Ru (×3); H to 1 Ru (×2)"}, "after": {"eV_against_the_top_on_the_structures_mesh": -0.38, "parting_C11–H12_Å": 2.27, "bonded": "C to 1 Ru (×2); C to 3 Ru; H to 2 Ru; H to 1 Ru"}}, "at_the_top": {"bonds_to_the_slab_Å": {"C8–Ru(s)": [2.17], "C9–Ru(s)": [2.21], "C11–Ru(s)": [2.25], "H12–Ru(s)": [1.71], "H19–Ru(s)": [1.93]}, "own_bonds_Å": {"C1–C5": 1.54, "C5–C8": 1.53, "C8–C9": 1.49, "C9–C11": 1.47, "C11–C14": 1.53, "C8–C17": 1.54, "C14–C17": 1.54, "C17–H19": 1.14}, "bader_charge_e": -0.3, "bader_charges_e": {"C1": 0.02, "C5": 0.04, "C8": -0.11, "C9": -0.18, "C11": -0.09, "C14": 0.05, "C17": 0.01}, "work_function_eV": {"clean": 5.2, "with_it": 3.96}, "d_band_centre_of_the_bonded_atoms_when_clean_eV": -1.38, "largest_move_of_a_slab_atom_Å": 0.12, "wavenumbers_cm-1": "831i 52 78 92 121 147 205 216 231 313 344 368 479 559 583 673 697 746 775 795 887 891 915 939 968 994 1014 1020 1058 1084 1102 1140 1171 1181 1223 1251 1266 1280 1291 1348 1389 1423 1442 1443 1464 1746 2467 2675 2799 2924 2933 2947 2958 2988 2999 3008 3024", "structure_Å": "C1 0.00 0.00 4.05; H2 -1.00 0.13 4.49; H3 0.25 -1.07 4.08; H4 0.72 0.54 4.68; C5 0.02 0.53 2.60; H6 -0.75 -0.05 2.04; H7 -0.29 1.58 2.58; C8 1.38 0.40 1.91; C9 1.95 -0.97 1.80; H10 1.29 -1.85 1.95; C11 3.32 -1.02 2.35; H12 4.47 -0.99 1.41; H13 3.65 -1.96 2.81; C14 3.52 0.26 3.15; H15 4.55 0.65 3.12; H16 3.27 0.04 4.21; C17 2.49 1.24 2.56; H18 2.07 1.93 3.32; H19 3.03 2.01 1.91; Ru(s) 1.11 0.51 -0.24; Ru(s) 3.37 -0.93 0.10; Ru(s) 3.35 1.88 0.01"}}, "notes": ["No barrier was sought between the gas and its adsorbed state."], "run_times": ["a search for a fragment's poses with the learned potential PET-MAD (75 atoms): 390 s on 16 vCPUs (Intel Xeon).", "a search for a step's saddles with the learned potential PET-MAD (75 atoms): 603 s on 16 vCPUs (AMD EPYC).", "rev-vdW-DF2 search for a saddle and its ends in our DFT code, with the learned potential PET-MAD choosing the steps, 2 runs (75 atoms): 242 to 1,005 s each on 16 vCPUs (AMD EPYC, Intel Xeon).", "rev-vdW-DF2 relaxation of a slab in our DFT code (56 atoms): 27 s on 16 vCPUs (AMD EPYC).", "rev-vdW-DF2 single point on a slab in our DFT code, with a search for lower electronic states, 3 runs (56 to 75 atoms): 19 to 386 s each on 16 vCPUs (AMD EPYC, Intel Xeon).", "r²SCAN+rVV10 single point on a slab in our DFT code, with a search for lower electronic states, 2 runs (56 to 75 atoms): 107 to 200 s each on 16 vCPUs (AMD EPYC, Intel Xeon).", "optB88-vdW single point on a slab in our DFT code, with a search for lower electronic states, 2 runs (56 to 75 atoms): 50 to 68 s each on 16 vCPUs (AMD EPYC, Intel Xeon).", "RPBE single point on a slab in our DFT code, with a search for lower electronic states, 2 runs (56 to 75 atoms): 29 to 31 s each on 16 vCPUs (AMD EPYC).", "searches for saddles and their ends with a learned potential, and not DFT (75 atoms): 16 s on one shared H100.", "rev-vdW-DF2 force constants of an adsorbate by finite differences in our DFT code, 4 runs (75 atoms): 258 to 629 s each on 16 vCPUs (AMD EPYC, Intel Xeon)."]}